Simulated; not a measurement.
{"formula": "Ac2FeInO6", "space_group": "C2/m", "property": "orbital make-up of the electronic states", "method": {"name": "r²SCAN+U (U = 2.5 eV on Fe), with Löwdin's projections of the states", "program": "our DFT code", "known_error": "In our tests on eleven compounds of Cr to Ni, VASP's U, which acts on other orbitals than our DFT code's, gave the d states 1 to 9 points more of the valence edge, in one made the lowest empty state another band's, and moved the d states' centre up by up to 0.4 eV and the anion's p down by up to 0.6 in the five where those were compared, while another choice of orbitals often changes a share by 10 to 60% of itself."}, "notes": ["Our DFT code projects the states on free atoms' orbitals, made orthogonal by Löwdin's method, and our own script averages over energy, so counts and shares are approximate.", "A shell's centre is the mean energy of the middle 80% of its filled states, over all its element's atoms, and its marks are the means around their 10% and 90% points. Its count includes its share of the bonds, so a formally empty shell has one too.", "What a shell has below the lowest energy that is counted, as in the 2s bands of N, O and F, is left out, so its count can be short.", "Energies are from the valence-band top, and states are counted down to −12 eV, or −17 for In 5s. A shell may have gaps between its marks, so its centre is a mean and needn't be a level. Weight in a distant band can pull a mark far out, and the centre too.", "The U lowers the filled states of the shell that it acts on and raises the empty ones, so these figures depend on its size.", "The shares of the highest filled and the lowest empty state are means over any states that are degenerate with them. Those within 0.3 eV can differ, since a flatter band nearby can outweigh that state.", "The rest of the states lies in shells that aren't named, such as most elements' outer s, or in no orbital, as between the atoms. Most metals' empty p shells aren't projected on, so their neighbours' counts and shares take in part of that weight.", "The d shell of Ac is wide enough to take in part of the neighbours' states, so its weight in the filled states can be too high.", "The f shell of Ac is empty in the free atom, so its count is mixed in from other states, and its weight in the filled states depends much on the projection.", "These states are calculated without spin–orbit coupling, which would split In 5p.", "The remaining notes are on the crystal's structure and ground state.", "In our tests on oxides, the gap in r²SCAN with a U missed measured ones by 0.5 eV on average, and was about as often too wide as too narrow.", "r²SCAN+U can choose the wrong magnetic order, or give one to a crystal that really has none."], "structure": {"cell": {"a": 9.998, "b": 5.756, "c": 5.834, "beta": 125.22}, "sites": [["Fe", "2a", 0, 0, 0], ["In", "2d", 0, 0.5, 0.5], ["Ac", "4i", 0.2511, 0, 0.7601], ["O", "4i", 0.2422, 0, 0.3251], ["O", "8j", 0.0469, 0.2439, 0.8055]], "relaxed_in": "r²SCAN+U (U = 2.5 eV on Fe)", "starting_structure": "a calculated one from the Alexandria database"}, "values": {"filled_shells": {"Fe 3d": {"electrons_per_atom": 5.6, "centre_eV": -5.91, "lower_mark_eV": -7.0, "upper_mark_eV": -2.1}, "In 5s": {"electrons_per_atom": 0.4, "centre_eV": -5.66, "lower_mark_eV": -7.1, "upper_mark_eV": -2.5}, "In 5p": {"electrons_per_atom": 0.6, "centre_eV": -3.74, "lower_mark_eV": -5.4, "upper_mark_eV": -1.8}, "Ac 6d": {"electrons_per_atom": 1.1, "centre_eV": -3.01, "lower_mark_eV": -5.1, "upper_mark_eV": -1.7}, "Ac 5f": {"electrons_per_atom": 0.4, "centre_eV": -2.74, "lower_mark_eV": -5.6, "upper_mark_eV": -1.4}, "O 2p": {"electrons_per_atom": 4.9, "centre_eV": -2.5, "lower_mark_eV": -4.8, "upper_mark_eV": -1.1}}, "shares_within_0.3_eV_of_the_valence_band_top_percent": {"O 2p": 78, "Fe 3d": 15, "Ac 5f": 1, "Ac 6d": 1, "the rest": 4}, "shares_within_0.3_eV_of_the_conduction_band_bottom_percent": {"Fe 3d": 88, "O 2p": 8, "Ac 6d": 2, "Ac 5f": 1, "the rest": 1}, "shares_of_the_highest_filled_state_percent": {"O 2p": 79, "Fe 3d": 15, "Ac 5f": 1, "Ac 6d": 1, "the rest": 4}, "shares_of_the_lowest_empty_state_percent": {"Fe 3d": 89, "O 2p": 6, "Ac 6d": 2, "Ac 5f": 1, "the rest": 1}}, "ground_state": {"method": "r²SCAN+U", "program": "our DFT code", "energy_above_hull_meV_per_atom": 31, "magnetic_order": "antiferromagnetic"}, "run_times": {"this_property": ["Our DFT code, r²SCAN+U single point with density of states (20 atoms, 75 k-points, 700-point k-mesh for the density of states, spin-polarised): 63 s on 16 vCPUs (AMD EPYC)."]}}